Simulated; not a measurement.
{"formula": "Zr5Rh", "space_group": "P4/mmm", "property": "electric field gradients and quadrupole couplings", "method": {"name": "r²SCAN", "program": "dft", "known_error": "In our tests on 74 crystals, 83 quadrupole couplings of various elements lay typically 10% from the measured ones, and within 25% four times in five, though small ones can be far off."}, "notes": ["The gradients are for atoms at rest. Vzz is the tensor's principal value of largest size. A coupling is the size of eQVzz/h, for the isotope's tabulated quadrupole moment Q (Stone, IAEA, INDC(NDS)-0833, 2021). A site's number counts its element's sites in the structure's order."], "caution": "Some of these results are doubtful; see the notes after them.", "structure": {"cell": {"a": 3.293, "c": 11.802}, "sites": [["Zr", "1a", 0, 0, 0], ["Zr", "2g", 0, 0, 0.3625], ["Zr", "2h", 0.5, 0.5, 0.1854], ["Rh", "1d", 0.5, 0.5, 0.5]], "relaxed_in": "r²SCAN", "starting_structure": "a calculated one from the Alexandria database"}, "values": {"sites": {"Zr1": {"Vzz_1e21_V_per_m2": 1.65, "asymmetry": 0.0, "Vzz_axis": "along c", "isotope": "91Zr", "quadrupole_coupling_size_MHz": 7.02, "highest_NQR_line_MHz": 2.1}, "Zr2": {"Vzz_1e21_V_per_m2": 1.14, "asymmetry": 0.0, "Vzz_axis": "along c", "isotope": "91Zr", "quadrupole_coupling_size_MHz": 4.87, "highest_NQR_line_MHz": 1.46}, "Zr3": {"Vzz_1e21_V_per_m2": 3.57, "asymmetry": 0.0, "Vzz_axis": "along c", "isotope": "91Zr", "quadrupole_coupling_size_MHz": 15.2, "highest_NQR_line_MHz": 4.56}, "Rh": {"Vzz_1e21_V_per_m2": -2.79, "asymmetry": 0.0}}}, "ground_state": {"method": "r²SCAN", "program": "dft", "energy_above_hull_meV_per_atom": 31, "magnetic_order": "none"}, "notes_on_the_results": {"notes": ["At Rh, a coarser mesh of k-points may change the gradient by up to a quarter, or by 0.04 × 10²¹ V/m² where it is small."]}, "run_times": {"this_property": ["r²SCAN single point with electric field gradients (6 atoms, 3,240 k-points): 11 s on 16 vCPUs (AMD EPYC).", "r²SCAN single point with electric field gradients (6 atoms, 1,452 k-points): 22 s on 4 vCPUs (AMD EPYC).", "Together these used 4.4 vCPU-minutes."]}}